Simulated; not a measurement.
{"formula": "CuAu2F8", "space_group": "P2_1/c", "property": "vacancy", "of": {"defect": "F vacancy", "site": ["F", "4e", 0.0829, 0.726, 0.2478], "charge": 0}, "method": {"name": "r²SCAN supercell, relaxed in a fixed cell", "program": "dft", "known_error": "In 25 pure metals the vacancy's energy was 0.3 eV from the measured one on average and up to 1.1 eV off, and five vacancies other than O's in compounds with a gap were 0.2 to 1.1 eV too low; no alloy or metallic compound was checked, and of magnetic compounds only two oxides, whose O vacancies were 0.3 and 0.9 eV too high."}, "notes": ["It is in a ferromagnetic supercell of 88 atoms that repeats every 10.6 Å.", "In the compound the chemical potential of F is at most its element's, and wherever it is lower, the vacancy costs less by as much.", "Only the neutral defect was calculated, though in a crystal with a gap a charged one may cost less.", "An element's sites are numbered in the order in which the structure lists them.", "The values leave out spin–orbit coupling.", "The remaining notes are on the crystal's structure and ground state.", "r²SCAN can choose the wrong magnetic order, or give one to a crystal that really has none."], "caution": "The crystal's structure or ground state is in some doubt; see the notes after the results.", "values": {"formation_energy_with_its_atom_put_in_its_element_eV": 2.55, "the_same_with_no_atom_moved_eV": 2.88, "element_as": "F₂ molecules", "change_of_net_moment_muB": 1.0}, "structure": {"cell": {"a": 5.31, "b": 10.902, "c": 7.626, "beta": 136.75}, "sites": [["Cu", "2a", 0, 0, 0], ["Au", "4e", 0.2328, 0.1828, 0.7615], ["F", "4e", 0.082, 0.0273, 0.7944], ["F", "4e", 0.0829, 0.726, 0.2478], ["F", "4e", 0.3722, 0.1626, 0.2281], ["F", "4e", 0.4506, 0.5909, 0.7426]], "relaxed_in": "r²SCAN", "starting_structure": "a guess, made by putting other elements into another crystal's structure, and relaxing or resizing it with learned potentials"}, "ground_state": {"method": "r²SCAN", "program": "dft", "energy_above_hull_meV_per_atom": 0, "magnetic_order": "ferromagnetic"}, "notes_on_the_results": {"notes": ["Of the sites that DFT relaxed, the cheapest is F2.", "Relaxing moves the nearest atom, Au, by 0.05 Å inwards.", "The crystal's gap in r²SCAN is 1.01 eV, and the vacancy leaves no level deep in it, and no free electrons or holes. Its filled levels lie up to about 0.1 eV above the valence band, so any electrons that it frees lie there or lower.", "A learned potential (PET-OMat) gave DFT its first guesses, and found no other low minimum by pushing the atoms around this vacancy. Also relaxed: F3, 0.18 eV higher (its largest move is F's 1.15 Å, its shortest new contact is Cu–F at 2.27 Å and its highest filled level lies about 0.3 eV above the valence band); F1 from the undistorted crystal, 0.68 eV higher (its largest move is F's 0.47 Å and its highest filled level lies about 0.3 eV above the valence band); F1 from its first guess, 0.73 eV higher (its largest move is F's 0.38 Å and its highest filled level lies about 0.3 eV above the valence band). A further site was relaxed only with that potential, which can't rule out F4.", "The remaining notes are on the crystal's structure and ground state.", "Without a U, the gap in r²SCAN of a compound with moments on an open d shell can be several times too narrow."]}, "run_times": {"this_property": ["The learned potential PET-OMat, relaxations of a supercell with a vacancy (87 atoms, 4 defect positions): 2.1 min on 16 vCPUs (Intel Xeon).", "r²SCAN relaxation in a fixed cell, 6 runs (6 k-points, spin-polarised): from 82 s (88 atoms, 5 steps) to 2.8 min (87 atoms, 10 steps) on 16 vCPUs (AMD EPYC), summing to 12 min.", "r²SCAN single point, 5 runs (spin-polarised): from 22 s (22 atoms, 64 k-points) to 2.0 min (87 atoms, 16 k-points) on 16 vCPUs (AMD EPYC), summing to 4.9 min.", "r²SCAN single point (22 atoms, 24 k-points, spin-polarised): 24 s on 4 vCPUs (AMD EPYC).", "Together these used 5.2 vCPU-hours.", "Its runs, timed or not, include those on the perfect crystal, but not any shared ones behind its element's energy."]}}